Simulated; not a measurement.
{"formula": "ZrPd2Pt8", "space_group": "C2/m", "property": "electric field gradients and quadrupole couplings", "method": {"name": "r²SCAN", "program": "our DFT code", "known_error": "These runs use's own PAW data, which differ from the ground state's."}, "notes": ["The gradients are for atoms at rest. Vzz is the tensor's principal value of largest size. A coupling is the size of eQVzz/h, for the isotope's tabulated quadrupole moment Q (Stone, IAEA, INDC(NDS)-0833, 2021). A site's number counts its element's sites in the structure's order.", "Spin–orbit coupling is left out, which can move the gradients at and beside Pt. In our tests it moved some heavy elements' by next to nothing, and Bi's in Bi₂Se₃ by over half."], "caution": "Some of these results are doubtful; see the notes after them.", "values": {"sites": {"Zr": {"Vzz_1e21_V_per_m2": -1.76, "asymmetry": 0.05, "isotope": "91Zr", "quadrupole_coupling_size_MHz": 7.48, "highest_NQR_line_MHz": 2.24}, "Pd": {"Vzz_1e21_V_per_m2": 1.44, "asymmetry": 0.15, "isotope": "105Pd", "quadrupole_coupling_size_MHz": 23.0, "highest_NQR_line_MHz": 6.88}, "Pt1": {"Vzz_1e21_V_per_m2": 3.4, "asymmetry": 0.37, "Vzz_axis": "along its bonds to Pt and Zr"}, "Pt2": {"Vzz_1e21_V_per_m2": -1.66, "asymmetry": 0.9, "Vzz_axis": "along its bonds to Pd and Pt"}, "Pt3": {"Vzz_1e21_V_per_m2": -4.07, "asymmetry": 0.12, "Vzz_axis": "at 45° to its shortest bond (to Pt)"}, "Pt4": {"Vzz_1e21_V_per_m2": -2.85, "asymmetry": 0.22, "Vzz_axis": "at 52° to its shortest bond (to Pd)"}}}, "structure": {"cell": {"a": 14.361, "b": 3.934, "c": 6.31, "beta": 105.3}, "sites": [["Zr", "2a", 0, 0, 0], ["Pd", "4i", 0.276, 0, 0.3683], ["Pt", "4i", 0.0908, 0, 0.4439], ["Pt", "4i", 0.1823, 0, 0.9134], ["Pt", "4i", 0.365, 0, 0.8212], ["Pt", "4i", 0.4533, 0, 0.2757]], "relaxed_in": "r²SCAN", "starting_structure": "a calculated one from the Alexandria database"}, "ground_state": {"method": "r²SCAN", "program": "our DFT code", "energy_above_hull_meV_per_atom": 18, "magnetic_order": "none"}, "notes_on_the_results": {"notes": ["At Pt2, a coarser mesh of k-points changes the gradient by 16%.", "At Pt4, a coarser mesh of k-points changes the gradient by 6%.", "By Löwdin's projections in our DFT code, Pt1's d orbitals hold 8.99 electrons, and dxy + dx²−y² − (dxz + dyz)/2 − dz² is −0.01, with z along the axis of Vzz; Pt3's d orbitals hold 8.96 electrons, and dxy + dx²−y² − (dxz + dyz)/2 − dz² is +0.06, with z along the axis of Vzz; Pt4's d orbitals hold 8.96 electrons, and dxy + dx²−y² − (dxz + dyz)/2 − dz² is +0.05, with z along the axis of Vzz. These counts move charge from anions to cations, so they compare only between sites with like neighbours, and to about 0.03 electron. A positive imbalance makes Vzz more positive, but uneven p orbitals, which aren't counted, often outweigh it.", "The gradient at Pd, Pt1, Pt2, Pt3 and Pt4 is what is left of large parts that cancel. In our repeats of gradients over 0.3 × 10²¹ V/m² that passed our other checks, our DFT code's and VASP's sizes differed by over a quarter at 3 of 36 sites of Pd.", "At Zr and Pd, a coarser mesh of k-points may change the gradient by up to a quarter, or by 0.04 × 10²¹ V/m² where it is small.", "We haven't compared a gradient at Pt1, Pt2, Pt3 and Pt4 with measurement, so the known error doesn't cover it.", "Where the asymmetry is near 1, Vzz's sign and axis say little."]}, "run_times": {"this_property": ["Our DFT code, r²SCAN single point with electric field gradients (11 atoms, 1,152 k-points): 27 s on 16 vCPUs (Intel Xeon).", "Our DFT code, r²SCAN single point with electric field gradients on a coarser k-mesh as a check (11 atoms, 600 k-points): 49 s on 4 vCPUs (Intel Xeon).", "Our DFT code, r²SCAN single point (11 atoms, 600 k-points): 24 s on 16 vCPUs (AMD EPYC).", "Together these used 17 vCPU-minutes."]}}